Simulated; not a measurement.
{"formula": "SrCeGe2O7", "space_group": "C2", "property": "Bader charges", "method": {"name": "r²SCAN, with Bader's analysis of the density", "program": "our DFT code", "known_error": "In our tests on over 100 crystals, our DFT code's and VASP's mean charges of an element differed by 0.01 e in the median, and by about 0.3 e at most, in perchlorates, where our DFT code's match a calculation with all the electrons."}, "notes": ["Sites are numbered by element in the order of the structure's list, and are given only where an element's atoms differ by 0.05 e or more.", "A Bader charge is not an oxidation state: in a salt it's usually smaller, and in an alloy it also counts how the atoms share the space.", "Our own script averages the atoms' charges, and gives any maximum of the density on a bond between two like atoms of a non-metal or metalloid to those atoms.", "The remaining notes are on the crystal's structure and ground state.", "The gap in r²SCAN is typically 20 to 30% too narrow, by our tests."], "structure": {"cell": {"a": 7.353, "b": 9.342, "c": 4.942, "beta": 100.55}, "sites": [["Sr", "2a", 0, 0, 0], ["Ce", "2a", 0, 0.602, 0], ["Ge", "4c", 0.2153, 0.2823, 0.4233], ["O", "2b", 0, 0.2222, 0.5], ["O", "4c", 0.124, 0.7887, 0.2714], ["O", "4c", 0.1979, 0.4415, 0.2347], ["O", "4c", 0.2319, 0.6392, 0.7789]], "relaxed_in": "r²SCAN", "starting_structure": "a calculated one from the Alexandria database"}, "values": {"mean_charges_e": {"Sr": 1.67, "Ce": 2.47, "Ge": 2.47, "O": -1.3}, "charges_of_unlike_sites_e": {"O1": -1.34, "O2": -1.29, "O3": -1.29, "O4": -1.29}, "mean_basin_volumes_Å3": {"Sr": 17.6, "Ce": 16.4, "Ge": 8.1, "O": 16.7}}, "ground_state": {"method": "r²SCAN", "program": "our DFT code", "energy_above_hull_meV_per_atom": 41, "magnetic_order": "none"}, "run_times": {"this_property": ["Our DFT code, r²SCAN single point with Bader charges (11 atoms, 250 k-points): 57 s on 4 vCPUs (Intel Xeon)."]}}